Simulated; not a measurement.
{"formula": "LaGaOS2", "space_group": "Pbcm", "property": "large polarons", "method": {"name": "r²SCAN, by Fröhlich's model and Feynman's solution of it, from the band masses, the Born charges and the vibrations at Γ", "program": "dft", "known_error": "In our tests on six simple semiconductors and halides, the electrons' coupling lay within 20% of the value that follows from measurements in five (listed by Devreese, arXiv:cond-mat/0004497) and was half of it in CuCl (whose measured phonon we took from memory), and holes, edges of d or f bands and compounds of Pb, Bi or Po weren't tested."}, "notes": ["Masses are in electron masses, at the polar phonons' energy from each band edge, and α is the Fröhlich coupling. The model leaves out short-range forces, which can trap a carrier whatever its α.", "Here k is in the reciprocal vectors of the cell that is given.", "The remaining notes are on the crystal's structure and ground state.", "A real form can lie above another if it is made at high pressure or temperature. DFT can also misrank two forms, as r²SCAN puts rutile above anatase, and hcp Co above bcc.", "The gap in r²SCAN is typically 20 to 30% too narrow, by our tests."], "values": {"electron_frohlich_coupling": 2.16, "electron_polaron_binding_meV": 80, "electron_polaron_mass_m_e": 1.4, "hole_frohlich_coupling": 3.47, "hole_polaron_binding_meV": 132, "hole_polaron_mass_m_e": null, "mean_longitudinal_polar_phonon_meV": 36}, "structure": {"cell": {"a": 5.791, "b": 11.51, "c": 5.574}, "sites": [["La", "4d", 0.1501, 0.1075, 0.25], ["Ga", "4d", 0.4815, 0.8351, 0.25], ["O", "4c", 0.3758, 0.25, 0], ["S", "4d", 0.0999, 0.8452, 0.25], ["S", "4d", 0.3427, 0.5096, 0.25]], "relaxed_in": "r²SCAN", "starting_structure": "a calculated one from the Materials Project"}, "ground_state": {"method": "r²SCAN", "program": "dft", "energy_above_hull_meV_per_atom": 13, "magnetic_order": "none"}, "notes_on_the_results": {"notes": ["ε∞ is 6.25 and ε₀ is 22.4, and 1/ε∞ − 1/ε₀, as a mean over directions, is 0.114. The longitudinal polar modes that screen most lie between 17 and 71 meV. One mean stands for them only roughly.", "Electrons, at Γ: the conductivity mass is 0.92, and α uses ⟨√m⟩² = 0.91. Summed over the polar modes, α is 2.16, and with a mean phonon of 36 meV the length √(ħ/2mω) is 10.8 Å. The polaron is bound by 80.3 meV, and its mass is 1.4.", "Holes, at the zone-boundary point k = (0.5, 0, 0): the conductivity mass is 1.8, and α uses ⟨√m⟩² = 2.4. Summed over the polar modes, α is 3.47, and with a mean phonon of 36 meV the length √(ħ/2mω) is 6.6 Å. The polaron is bound by 132 meV, and its mass is 4.6. With the band's anisotropy, the coupling adds to the polaron's mass, to first order, as α = 4.15 would in a round band. By direction and band, the masses run from about 1.2 to 9.6 or more, so one mass stands for them only roughly. The conductivity mass and the polaron's mass are unsure, since they depend on how the band is interpolated and averaged between the calculated directions. The band is no ellipsoid, and by a rough estimate its warping could change the polaron's mass by over a fifth. So the polaron's mass counts as no value. At 0.54 Å⁻¹ from this edge the band is still within 0.03 eV of it, where even the heaviest fitted mass would put it 0.12 eV away. So the band is flatter along that way than the model takes it to be, or has another valley there, and these carriers' values are rough. By another interpolation of the bands, summed over the whole zone with any other valleys, the conductivity mass is about 1.6 instead.", "Each band within 0.12 eV of an edge is calculated out to 0.4 Å⁻¹ from it, and interpolated smoothly between the calculated directions. The conductivity mass is from the carriers' mean squared speed in those bands, by Boltzmann's weights. Their kT is set to two fifths of the phonons' energy, so that a parabolic band's current would be carried at that energy.", "For the coupling and the range of masses, a band is taken as a parabola in each direction, which understates α and the polaron's mass where it flattens further out. Where it doesn't reach the phonons' energy, the parabola is fitted where it comes nearest to that, and is rough. In the coupling, a split-off band counts by its Boltzmann factor at 300 K, or is left out if it's over 0.04 eV away and flat in some direction. A polaron's mass is the conductivity mass times the factor that Feynman's whole solution gives for the ellipsoid that best fits its band.", "The remaining notes are on the crystal's structure and ground state.", "The crystal lies 13 meV per atom above another structure of this formula, one built by analogy with a form of LaGaOSe₂, in space group Pca2_1."]}, "run_times": {"this_property": ["r²SCAN DFPT Γ-point phonons, permittivity and Born charges with their ground state (20 atoms, 48 k-points, further k-points of its own for the field's response): 75 s on 16 vCPUs (AMD EPYC).", "r²SCAN single point with band energies, 2 runs (20 atoms, 24 k-points, bands at 56 k-points): 14 s each on 16 vCPUs (AMD EPYC).", "r²SCAN single point with band energies, 6 runs (20 atoms, 24 k-points, bands at 6 k-points): 12 to 85 s each on 4 vCPUs, summing to 3.5 min.", "Together these used 41 vCPU-minutes."]}}